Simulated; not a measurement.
{"formula": "TiFe3Ni12", "space_group": "P4/mmm", "property": "Bader charges", "method": {"name": "r²SCAN, with Bader's analysis of the density", "program": "our DFT code", "known_error": "In our tests on over 100 crystals, our DFT code's and VASP's mean charges of an element differed by 0.01 e in the median, and by about 0.3 e at most, in perchlorates, where our DFT code's match a calculation with all the electrons."}, "notes": ["Sites are numbered by element in the order of the structure's list, and are given only where an element's atoms differ by 0.05 e or more.", "A Bader charge is not an oxidation state: in a salt it's usually smaller, and in an alloy it also counts how the atoms share the space.", "Our own script averages the atoms' charges, and gives any maximum of the density on a bond between two like atoms of a non-metal or metalloid to those atoms.", "Electrons between the atoms, as in an electride, count as an atom's unless the density has a maximum there.", "The remaining notes are on the crystal's structure and ground state.", "r²SCAN puts the magnetic metals Cr, Fe and Co too low in energy beside many of their compounds, so one that has been made can seem unstable, most of all where that element is among its competing phases.", "r²SCAN can give a metal moments that are too large, or that the real one lacks, and can choose the wrong order."], "caution": "The crystal's structure or ground state is in some doubt; see the notes after the results.", "structure": {"cell": {"a": 3.528, "c": 14.142}, "sites": [["Ti", "1a", 0, 0, 0], ["Fe", "1b", 0, 0, 0.5], ["Fe", "2g", 0, 0, 0.2531], ["Ni", "1c", 0.5, 0.5, 0], ["Ni", "1d", 0.5, 0.5, 0.5], ["Ni", "2h", 0.5, 0.5, 0.2518], ["Ni", "4i", 0, 0.5, 0.1288], ["Ni", "4i", 0, 0.5, 0.3761]], "relaxed_in": "r²SCAN", "starting_structure": "a calculated one from the Alexandria database"}, "values": {"mean_charges_e": {"Ti": 1.45, "Fe": 0.53, "Ni": -0.25}, "charges_of_unlike_sites_e": {"Ni1": -0.5, "Ni2": -0.17, "Ni3": -0.18, "Ni4": -0.33, "Ni5": -0.18}, "mean_basin_volumes_Å3": {"Ti": 8.8, "Fe": 10.1, "Ni": 11.4}}, "ground_state": {"method": "r²SCAN", "program": "our DFT code", "energy_above_hull_meV_per_atom": 17, "magnetic_order": "ferromagnetic", "kind_of_order_is_decided_in_this_method": false}, "notes_on_the_results": {"notes": ["The remaining notes are on the crystal's structure and ground state.", "The magnetic order is undecided, since the lowest states are too close to rank with confidence."]}, "run_times": {"this_property": ["Our DFT code, r²SCAN single point with Bader charges (16 atoms, 1,352 k-points, spin-polarised): 4.5 min on 16 vCPUs (Intel Xeon)."]}}